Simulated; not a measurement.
{"material": "amorphous Zr₄₆Hf₂₄Ti₁₆Lu₁₄ oxide", "nominal_atomic_percent": {"Hf": 8.19, "Lu": 4.78, "O": 65.87, "Ti": 5.46, "Zr": 15.7}, "how_its_cells_were_made": "The learned potential PET-MAD-S 1.6 cooled 6 melts of about 100 atoms (starting temperature 3800 to 4500 K) at 84 to 98 K/ps, with its pressure corrected to DFT's, to 45% of their starting temperature, and then to 300 K in a few ps. VASP, in r²SCAN+rVV10 without spin, then relaxed each glass's atoms and volume at 0 K. Springs kept the hot anions from pairing. So fast a quench leaves more disorder than a real glass has, and the composition may really crystallise or unmix.", "cell": "Number 1 of 6. One cell's values scatter about the glass's.", "atoms_in_the_cell": {"Hf": 8, "Lu": 4, "O": 66, "Ti": 6, "Zr": 16}, "structure": {"method": "A learned potential's quench, last relaxed in r²SCAN+rVV10 by our DFT code.", "cubic_cell_side_angstrom": 10.734, "positions_angstrom": {"Hf": [[5.24, 1.17, 4.35], [7.17, 5.0, 8.56], [1.88, 7.44, 9.91], [6.72, 0.86, 0.89], [1.77, 2.44, 9.19], [2.1, 6.18, 4.94], [9.43, 7.76, 8.84], [10.71, 6.86, 2.39]], "Lu": [[8.21, 2.47, 6.44], [10.72, 3.79, 3.67], [5.22, 2.59, 9.36], [10.61, 10.5, 0.48]], "O": [[3.98, 4.79, 2.0], [0.18, 6.25, 9.11], [3.47, 1.23, 9.34], [0.21, 3.56, 10.16], [2.72, 6.92, 8.23], [0.89, 4.2, 5.58], [4.67, 9.93, 3.67], [8.61, 4.54, 9.97], [1.6, 1.65, 7.3], [3.47, 6.17, 10.53], [9.37, 7.09, 0.18], [8.67, 1.33, 0.3], [1.56, 2.23, 4.22], [8.63, 0.83, 7.95], [0.4, 7.86, 4.14], [1.16, 10.07, 5.69], [1.87, 0.45, 1.04], [0.48, 8.99, 9.63], [8.47, 9.43, 9.99], [3.56, 7.83, 2.08], [6.75, 1.71, 2.85], [0.26, 1.01, 9.39], [4.54, 3.13, 4.22], [2.21, 10.34, 3.48], [5.78, 9.27, 8.32], [9.18, 6.39, 7.21], [9.15, 2.28, 4.47], [5.85, 2.66, 0.69], [5.42, 5.94, 7.29], [6.95, 10.52, 4.67], [3.06, 9.02, 10.49], [10.45, 8.75, 7.31], [3.44, 4.91, 5.72], [7.29, 2.88, 8.68], [5.49, 4.76, 9.56], [2.87, 9.76, 7.71], [9.8, 3.36, 7.62], [6.01, 7.88, 0.19], [8.79, 7.53, 2.59], [6.24, 0.62, 9.54], [7.42, 7.5, 5.21], [7.45, 6.98, 8.9], [6.63, 4.49, 4.13], [9.48, 9.73, 4.59], [1.39, 5.54, 3.2], [8.08, 8.94, 7.35], [10.42, 0.46, 2.65], [7.79, 10.09, 1.9], [3.08, 3.68, 10.26], [7.35, 4.43, 6.63], [5.19, 8.76, 5.87], [9.5, 5.78, 4.31], [4.33, 3.33, 7.48], [3.69, 0.97, 5.6], [3.9, 1.41, 2.55], [6.22, 2.13, 5.85], [1.15, 6.1, 0.7], [0.73, 6.68, 6.26], [1.92, 4.15, 8.0], [0.49, 8.82, 1.85], [5.02, 10.42, 0.76], [1.56, 3.23, 1.81], [9.83, 4.93, 1.82], [6.25, 7.7, 2.86], [3.07, 7.82, 4.83], [6.58, 5.4, 1.8]], "Ti": [[7.55, 10.25, 8.58], [2.46, 4.63, 1.01], [0.45, 9.7, 3.67], [10.1, 5.18, 0.03], [6.11, 8.92, 4.3], [2.14, 1.57, 2.56]], "Zr": [[4.91, 6.67, 1.26], [4.3, 10.15, 9.41], [2.52, 2.85, 5.94], [9.19, 2.47, 9.44], [0.11, 5.07, 7.33], [8.58, 0.56, 3.58], [3.74, 5.24, 8.5], [7.63, 6.14, 3.59], [3.14, 9.67, 5.49], [3.39, 9.77, 1.79], [5.65, 3.67, 2.46], [6.42, 7.74, 7.16], [0.95, 10.3, 7.74], [7.76, 8.24, 0.98], [5.47, 4.11, 5.85], [9.69, 7.75, 5.68]]}}, "density": {"method": "The volume that VASP's r²SCAN+rVV10 gave after the learned potential's quench.", "known_error": "It was 4% from the measured density (root mean square) in 45 oxide glasses and dense films.", "g_per_cm3": 6.62}, "thermal_conductivity": {"method": "Calculated by the harmonic theory of Allen and Feldman, in r²SCAN+rVV10 without spin, by our plane-wave PAW DFT code. That relaxed the cell's atoms again at its volume, to 0.003 eV/Å, and found its force constants by perturbation theory, at 500 eV and Γ. They were interpolated to 4×4×4 wavevectors, with the long-ranged forces of the Born charges. A mode's diffusivity sums its couplings to the others by the heat flux, and we gave that sum's delta function a Gaussian's standard deviation of 1.2 meV, which is four spacings of the lower half of the modes. The modes have Bose–Einstein statistics, and the structure is frozen at every temperature. Anharmonicity, the long free paths of sound waves, any electrons' heat and a film's interfaces are left out.", "known_error": "It usually reads low, and it failed its check on films. For about 55 bulk oxide glasses at room temperature, it gave a median 0.8 of the measured value, and 0.65 to 1.1 for eight in ten. About a quarter of those were measured as diffusivities, which we multiplied by our own heat capacities. For 19 oxide and nitride films the median was 0.8 too, but that range was 0.5 to 1.6, and it predicted the changes between one laboratory's films no better than assuming none. In–Zn and In–Ga–Zn oxides read 0.45 to 0.75, and no oxide of Hf or Zr could be checked. Other temperatures are nearly unchecked, and the cold values can be much lower still, as Si₃N₄'s was at 100 K.", "at_300_k_w_per_m_k": 0.902, "along_x_y_and_z_at_300_k_w_per_m_k": [0.874, 0.967, 0.866], "by_temperature_w_per_m_k": {"100 K": 0.421, "150 K": 0.602, "200 K": 0.737, "250 K": 0.833, "300 K": 0.902, "400 K": 0.988, "500 K": 1.03, "600 K": 1.06}}, "dielectric_response": {"method": "Perturbation theory in r²SCAN+rVV10 by our DFT code, on a shifted 2×2×2 mesh, with the ions' part from the harmonic modes at Γ. One soft mode can dominate that part in a cell.", "known_error": "These weren't themselves checked against measurements. In 356 oxide cells both constants were a median 2% above those of a method in VASP, whose static constant erred by about 25% against measured oxides. That one was 1.6 to 1.8 times too high for five of nine films with much La or Zr, and only 0.4 to 0.6 of the four highest measured constants, those of Nb₂O₅, SrTa₂O₆, LaLuO₃ and a bismuth borate.", "electronic_dielectric_constant": 4.63, "static_dielectric_constant": 20.4, "mean_born_charges_e": {"Hf": 4.94, "Lu": 3.95, "O": -2.52, "Ti": 4.72, "Zr": 5.16}}, "run_times": ["r²SCAN+rVV10 relaxation, perturbation theory with a field and Allen–Feldman sums in our DFT code (100 atoms): 741 s on 16 vCPUs (AMD EPYC)."]}